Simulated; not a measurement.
{"formula": "Ti2GaC", "space_group": "R-3m", "property": "optical response and colour of a metal", "method": {"name": "r²SCAN", "program": "dft", "known_error": "In our tests on 21 metals, its reflectance near 633 nm missed the measured one by 4 percentage points in the median, but by 19 to 28 in copper, TiN and AuAl₂, and in an earlier test by 38 in VN."}, "notes": ["The spectrum is that of independent particles, without local fields or spin–orbit coupling. The free electrons' damping isn't calculated, but taken as 0.1 eV. The transitions between bands are smeared by 0.1 eV, and their lifetimes, which would smooth peaks and dips, are left out.", "A reflectance is a flat surface's at normal incidence, and the colour is that of its mirror reflection in daylight. They and ε are means over polarisations. The film is free-standing and has that mean ε, and the sunlight is AM1.5G. The sphere is far smaller than the wavelength, and a value for a range is a mean over photon energy. The dip is the lowest clear local minimum from 390 to 750 nm, and its place is only rough.", "The lowest plasmon is taken as the first energy at which ε₁ rises through zero with an ε₂ under 2, or under 5 if that zero is sharp. The strongest peak of energy loss can lie far higher. Over 8 eV ε₁ often grazes zero, so the plasmon can be many eV wide, and another zero could have counted. Its energy hasn't been tested against measurement."], "caution": "The crystal's structure or ground state is in some doubt; see the notes after the results.", "values": {"unscreened_plasma_energy_of_free_electrons_eV": 4.02, "least_unscreened_plasma_energy_over_polarisations_eV": 2.51, "polarisation_of_plasmon_and_onset": "across c", "lowest_plasmon_eV": 16.75, "interband_onset_eV": null, "reflectance_percent": {"450 nm": 48, "550 nm": 51, "633 nm": 54, "650 nm": 54}, "permittivity_at_633_nm": {"ε1": 4.7, "ε2": 24}, "dip_in_reflectance": {"wavelength_nm": 450, "reflectance_percent": 48}, "interband_ε2": {"0.5 eV": 24, "0.75 eV": 31, "1 eV": 29, "1.25 eV": 19, "1.5 eV": 20, "2 eV": 23, "3 eV": 17, "5 eV": 11}, "colour_CIELAB": {"L*": 77, "a*": 0, "b*": 3, "C*": 3}, "sunlight_absorbed_by_an_opaque_piece_percent": 47, "daylight_through_a_10_nm_film_percent": 22, "width_of_hyperbolic_range_eV": 0.0, "absorption_of_a_small_sphere_in_water_um2_per_um3": {"400 to 700 nm": 12, "700 to 1350 nm": 4.9}, "mean_interband_ε2_from_800_to_2500_nm": 25}, "structure": {"cell": {"a": 3.068, "c": 20.019}, "sites": [["Ti", "6c", 0, 0, 0.2239], ["Ga", "3a", 0, 0, 0], ["C", "3b", 0, 0, 0.5]], "relaxed_in": "r²SCAN", "starting_structure": "a calculated one from the Alexandria database"}, "ground_state": {"method": "r²SCAN", "program": "dft", "energy_above_hull_meV_per_atom": 33, "magnetic_order": "none"}, "notes_on_the_results": {"notes": ["The free electrons' plasma energy is 4.02 eV (4.6 across c and 2.5 along c). The plasmon is given for light polarised across c, where the crystal conducts best. That polarisation's ε₁ first rises through zero at 1.16 eV, but with an ε₂ of 25 that is too damped to count as a plasmon. The lowest zero that is sharp, or has little loss, is the plasmon at 16.75 eV.", "Up to 8 eV, the mean ε₂ of the transitions between bands has local peaks of 32 at 0.8 eV, 25 at 1.8 eV and 15 at 4.2 eV. For light polarised across c, the ε₂ of the transitions between bands is already over 1 at 0.3 eV, the lowest energy that is looked at, so no onset is given. A clear window, in which it stays under 1 just above the plasmon, is looked for only where the plasmon lies under 5 eV.", "At 633 nm, depending on the polarisation, it reflects 53% across c and 55% along c, a contrast of 2 points.", "Between 0.5 and 5 eV, a small sphere of it in water absorbs with its most prominent peak at 3.72 eV, where its cross-section for each volume is 32 μm² per μm³ and ε is 0.16 + 11i for the polarisation that absorbs most. By 5 eV that cross-section has risen further, to 48. The sphere's plasmon needs ε₁ near −3.5 and a small ε₂.", "From 0.36 eV to 1.15 eV, ε₁ is negative for one polarisation and positive for another, and that is the widest of several such stretches. But to count as hyperbolic it has to be larger in size than ε₂ in both, and no such range is 0.05 eV wide. Within that stretch it comes nearest at 0.55 eV, where ε is −25 + 38i across c and 20 + 30i along c.", "The remaining notes are on the crystal's structure and ground state.", "The crystal lies 33 meV per atom above another structure of this formula, one from the Materials Project in space group P6_3/mmc."]}, "run_times": {"this_property": ["r²SCAN single point with independent-particle optics (4 atoms, 1,323 k-points, 28 empty bands): 2.0 min on 4 vCPUs (AMD EPYC)."]}}